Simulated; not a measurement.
{"formula": "ZnO", "space_group": "R3m", "property": "effective masses", "method": {"name": "r²SCAN without spin–orbit coupling or phonons, as the bare bands' conductivity masses, averaged over each edge's carriers at 300 K", "program": "The DFT code and BoltzTraP2 26.3.1"}, "notes": ["A carrier's mass is the harmonic mean over directions.", "The distance to the next band is the least at one k-point, among the states within 0.1 eV of the edge.", "The remaining notes are on the crystal's structure and ground state.", "The gap of an oxide of Zn, Cd, In or tetravalent Sn in r²SCAN is often half the real one."], "caution": "Some of these results are doubtful; see the notes after them.", "values": {"electron_mass_mₑ": 0.2, "electron_masses_by_direction_mₑ": {"in the ab plane": 0.2, "along c": 0.2}, "electron_density_of_states_mass_mₑ": 0.19, "effective_density_of_conduction_states_at_300_K_per_cm3": 2.1e+18, "conduction_bottom_at": "Γ", "distance_to_the_next_conduction_band_eV": 3.25, "hole_mass_mₑ": 1.9, "hole_masses_by_direction_mₑ": {"in the ab plane": 1.7, "along c": 2.6}, "hole_density_of_states_mass_mₑ": 3.0, "effective_density_of_valence_states_at_300_K_per_cm3": 1.3e+20, "valence_top_at": "Γ", "distance_to_the_next_valence_band_eV": 0.0}, "measured": ["Measured on ZnO (P63mc): electron mass 0.29 m_e.", "Measured on ZnO (P63mc): electron mass 0.28 m_e (single crystal, in the basal plane, bare mass, magnetic field parallel to c, cyclotron resonance).", "Measured on ZnO (wurtzite, P63mc): electron mass 0.28 m_e (along c, 300 K).", "Measured on ZnO (hexagonal (C6v), P63mc): electron mass 0.28 m_e (single crystal).", "Measured on ZnO (phase not stated): electron mass 0.24 m_e (single crystal, bare mass, above LO phonon frequency, Faraday effect).", "Measured on ZnO (wurtzite, P63mc): hole mass 0.59 m_e (single value).", "Measured on ZnO (wurtzite, P63mc): hole mass 0.59 m_e (in the basal plane, B valence band).", "Measured on ZnO (wurtzite, P63mc): hole mass 0.59 m_e (along c, A valence band).", "Measured on ZnO (P63mc): hole mass 0.59 m_e (overall value).", "Measured on ZnO (wurtzite, P63mc): hole mass 0.59 m_e (in the basal plane, A valence band)."], "structure": {"cell": {"a": 3.229, "c": 23.531}, "sites": [["Zn", "3a", 0, 0, 0], ["Zn", "3a", 0, 0, 0.2221], ["Zn", "3a", 0, 0, 0.4444], ["O", "3a", 0, 0, 0.0839], ["O", "3a", 0, 0, 0.3062], ["O", "3a", 0, 0, 0.5283]], "relaxed_in": "r²SCAN", "starting_structure": "a calculated one from the Open Quantum Materials Database"}, "ground_state": {"method": "r²SCAN", "program": "dft", "energy_above_hull_meV_per_atom": 0, "magnetic_order": "none"}, "notes_on_the_results": {"notes": ["Two bands meet at the valence top.", "The gap of these bands, 1.20 eV, is well under HSE06's with spin–orbit coupling, 2.47, so a light band's mass is probably too light."], "on_the_method": {"known_error": "These bands' gap is far from HSE06's, which our tests don't cover, and a light band's mass can then be off by a factor of two or more."}}, "run_times": {"this_property": ["r²SCAN single point with band energies, 6 runs (6 atoms, 144 k-points): from 3 s (bands at 55 k-points) to 12 s (bands at 320 k-points) on 4 vCPUs (AMD EPYC), summing to 45 s.", "BoltzTraP2, band interpolation and Boltzmann transport (6 atoms, 5 bands, 327 irreducible k-points): 36 s on 4 vCPUs (AMD EPYC).", "Together these used 5.4 vCPU-minutes."]}}